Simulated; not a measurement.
{"formula": "Rb2Au2SeS", "space_group": "Amm2", "property": "orbital make-up of the electronic states", "method": {"name": "r²SCAN+rVV10, with Löwdin's projections of the states", "program": "our DFT code", "known_error": "In our tests on 61 crystals, our DFT code and VASP agreed within 0.05 eV on a centre and 1 point on a share nine times in ten, but another choice of orbitals often changes a share by 10 to 60% of itself, and typically moves a centre by 0.1 eV, or by 0.3 for an early metal's d and 0.7 for a metal's p."}, "notes": ["Our DFT code projects the states on free atoms' orbitals, made orthogonal by Löwdin's method, and our own script averages over energy, so counts and shares are approximate.", "A shell's centre is the mean energy of the middle 80% of its filled states, over all its element's atoms, and its marks are the means around their 10% and 90% points. Its count includes its share of the bonds, so a formally empty shell has one too.", "Energies are from the valence-band top, and states are counted down to −12 eV, or −17 for Rb 4p, Se 4p and S 3p. A shell may have gaps between its marks, so its centre is a mean and needn't be a level. Weight in a distant band can pull a mark far out, and the centre too.", "The shares of the highest filled and the lowest empty state are means over any states that are degenerate with them. Those within 0.3 eV can differ, since a flatter band nearby can outweigh that state.", "These states are calculated without spin–orbit coupling, which would split Au 5d, Rb 4p and Se 4p.", "The remaining notes are on the crystal's structure and ground state.", "The gap in r²SCAN+rVV10 is typically 20 to 30% too narrow, by our tests.", "With spin–orbit coupling a gap in r²SCAN+rVV10 is usually too narrow, so it needn't be nearer the real one than the gap without."], "caution": "Some of these results are doubtful; see the notes after them.", "structure": {"cell": {"a": 6.601, "b": 6.64, "c": 8.231}, "sites": [["Rb", "2a", 0, 0, 0], ["Rb", "2b", 0.5, 0, 0.2557], ["Au", "4c", 0.2567, 0, 0.6341], ["Se", "2a", 0, 0, 0.4219], ["S", "2b", 0.5, 0, 0.8374]], "relaxed_in": "r²SCAN+rVV10", "starting_structure": "a calculated one from the Open Quantum Materials Database"}, "values": {"filled_shells": {"Rb 4p": {"electrons_per_atom": 6.0, "centre_eV": -11.07, "lower_mark_eV": -11.3, "upper_mark_eV": -10.9}, "Au 5d": {"electrons_per_atom": 9.6, "centre_eV": -3.42, "lower_mark_eV": -4.9, "upper_mark_eV": -2.0}, "Se 4p": {"electrons_per_atom": 4.9, "centre_eV": -2.4, "lower_mark_eV": -5.2, "upper_mark_eV": -0.6}, "S 3p": {"electrons_per_atom": 4.9, "centre_eV": -2.65, "lower_mark_eV": -5.5, "upper_mark_eV": -0.7}}, "shares_within_0.3_eV_of_the_valence_band_top_percent": {"Se 4p": 39, "S 3p": 35, "Au 5d": 23, "the rest": 4}, "shares_within_0.3_eV_of_the_conduction_band_bottom_percent": {"Au 5d": 7, "S 3p": 5, "Se 4p": 5, "the rest": 84}, "shares_of_the_highest_filled_state_percent": {"Se 4p": 41, "S 3p": 37, "Au 5d": 21, "the rest": 2}, "shares_of_the_lowest_empty_state_percent": {"Au 5d": 6, "S 3p": 3, "Se 4p": 3, "the rest": 89}}, "ground_state": {"method": "r²SCAN+rVV10", "program": "our DFT code", "energy_above_hull_meV_per_atom": 2, "magnetic_order": "none"}, "notes_on_the_results": {"notes": ["The highest energy at which Rb 4p holds most of the states is −10.78 eV, and the next band begins 4.80 eV above that.", "The rest of the states lies in shells that aren't named, such as most elements' outer s, or in no orbital, as between the atoms. At the conduction-band bottom it is so large that the named shells are a poor description. Most metals' empty p shells aren't projected on, so their neighbours' counts and shares take in part of that weight."]}, "run_times": {"this_property": ["Our DFT code, r²SCAN+rVV10 single point with density of states (6 atoms, 100 k-points, 1,089-point k-mesh for the density of states): 26 s on 16 vCPUs (Intel Xeon)."]}}